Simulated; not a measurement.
{"formula": "CoAmO3", "space_group": "C2/m", "property": "magnetic ground state among collinear orders", "method": {"name": "r²SCAN+U (U = 2.3 eV on Co)", "program": "dft", "known_error": "On oxides and halides with a U in our tests, it told rightly whether a magnet has a net moment or is an antiferromagnet in 158 of 184, missed measured ordered moments by 0.3 μB on average, and gave an order to 10 of 11 that really have none."}, "notes": ["The moments are spins alone, and a site's is that within a sphere whose radius is about 0.4 of its atom's shortest bond.", "A label such as Co1 counts that element's sites, in the structure's order.", "The values with spin–orbit coupling rest on a further run, with no atom moved and the spins started along c. All the others leave it out.", "Nearly all the compounds of Am from which the hull is built are copies of like elements' compounds, so a missing competing phase is likelier than usual.", "A partly filled 5f shell has several states in r²SCAN, and a calculation can end in one that is up to 0.1 eV per atom above the lowest, with another gap and another ranking of the magnetic orders. In our tests against measurement, r²SCAN bound trivalent americium too weakly, by about 0.8 eV for each Am atom, and tetravalent by 0.4. So it can make americium divalent where it really isn't.", "The moments on americium are the spins alone, without the orbital moment. In trivalent americium, the usual kind, the orbital moment cancels the spin, so americium may really have no moment.", "The fillings of the 5f orbitals in these states weren't compared, so some of the difference between them may not be a coupling of the spins.", "r²SCAN puts the filled 5f levels of americium too high and the empty ones too low, so the real gap may be much wider than r²SCAN's, as it was by 1.5 to 2 eV in our tests of three dioxides."], "caution": "Some of these results are doubtful; see the notes after them.", "structure": {"cell": {"a": 9.057, "b": 5.212, "c": 4.911, "beta": 103.61}, "sites": [["Co", "2a", 0, 0, 0], ["Co", "2c", 0, 0, 0.5], ["Am", "4i", 0.3265, 0, 0.2805], ["O", "4i", 0.1652, 0, 0.8276], ["O", "8j", 0.0851, 0.2401, 0.2954]], "relaxed_in": "r²SCAN+U (U = 2.3 eV on Co)", "starting_structure": "a guess, made by putting other elements into another crystal's structure, with its cell estimated from like compounds, by learned potentials and a fit to DFT's volumes"}, "values": {"magnetic_order": "ferromagnetic", "kind_of_order_is_decided_in_this_method": true, "net_moment_μB_per_formula_unit": 6.0, "magnetisation_T": 1.24, "site_moments_μB": {"Co1": 0.08, "Co2": 0.05, "Am": 5.47, "O2": -0.05}, "with_spin_orbit": {"sizes_of_spin_moments_μB": {"Am": 5.27}, "net_spin_moment_μB_per_formula_unit": 5.83}, "without_it_on_the_same_k_points": {"sizes_of_spin_moments_μB": {"Am": 5.47}, "net_spin_moment_μB_per_formula_unit": 6.0}, "list_of_orders": [{"order": "parallel spins", "energy_meV_per_magnetic_atom": 0}, {"order": "spins opposed in half of the Am–Co1 pairs at 2.95 Å, half at 4.37 Å and none of the Am–Am pairs at 5.22 Å (1.8 μB on only half of the Co)", "energy_meV_per_magnetic_atom": 312}, {"order": "spins opposed in all of the Am–Co1 pairs at 2.95 Å, half at 4.37 Å and 2/3 of the Am–Am pairs at 5.22 Å (1.7 μB on only half of the Co)", "energy_meV_per_magnetic_atom": 325}, {"order": "Am opposed to Co (spins opposed in all of the Am–Co1 pairs at 2.95 Å, all of the Am–Co2 pairs at 4.25 Å, all of the Am–Co1 pairs at 4.37 Å and none of the Am–Am pairs at 5.22 Å) (1.8 to 2.9 μB on Co)", "energy_meV_per_magnetic_atom": 900}]}, "ground_state": {"method": "r²SCAN+U", "program": "dft", "energy_above_hull_meV_per_atom": 252}, "notes_on_the_results": {"notes": ["By their coarse meshes of k-points, the list's energies can be several meV off.", "One compound that might be among its lowest competing phases, Co₃Am₄O₁₀ (structure by analogy, space group P2_1/c, with 68 atoms in its primitive cell), went uncalculated, so the energy above the hull may be too low.", "Another structure of this formula, one built by analogy with a form of EuCoO₃, in space group P2_1/m, lies 138 meV per atom below the crystal.", "The pairs that O bridges at over 140° are Am–O–Am at 5.22 Å (156 to 177°).", "This is the lowest state found from 24 collinear starts. The list's distances and energies, per Am, are from rougher runs with fewer k-points, on the structure relaxed from parallel spins. One opposed order ends in a cell of another shape, which differs from this one by a strain of up to 17%, and lies 148 meV per Am above this state. That isn't a coupling of the spins. The list leaves out further states, from +342 up."]}}